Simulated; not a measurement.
{"formula": "Ag3(AsF6)F2", "space_group": "C222", "property": "Bader charges", "method": {"name": "r²SCAN+rVV10, with Bader's analysis of the density", "program": "our DFT code", "known_error": "In our tests on over 100 crystals, our DFT code's and VASP's mean charges of an element differed by 0.01 e in the median, and by about 0.3 e at most, in perchlorates, where our DFT code's match a calculation with all the electrons."}, "notes": ["Sites are numbered by element in the order of the structure's list, and are given only where an element's atoms differ by 0.05 e or more.", "A Bader charge is not an oxidation state: in a salt it's usually smaller, and in an alloy it also counts how the atoms share the space.", "Our own script averages the atoms' charges, and gives any maximum of the density on a bond between two like atoms of a non-metal or metalloid to those atoms.", "The remaining notes are on the crystal's structure and ground state.", "r²SCAN+rVV10 puts Cu's and Ag's filled d levels too high, so such a compound's gap is typically 1 to 2 eV too narrow, and can close."], "caution": "The crystal's structure or ground state is in some doubt; see the notes after the results.", "values": {"mean_charges_e": {"Ag": 0.75, "As": 3.25, "F": -0.69}, "charges_of_unlike_sites_e": {"Ag1": 0.69, "Ag2": 0.78}, "mean_basin_volumes_Å3": {"Ag": 22.0, "As": 5.0, "F": 14.4}}, "structure": {"cell": {"a": 5.599, "b": 7.609, "c": 8.836}, "sites": [["Ag", "2a", 0, 0, 0], ["Ag", "4k", 0.25, 0.25, 0.7956], ["As", "2d", 0, 0, 0.5], ["F", "4g", 0, 0.2781, 0], ["F", "4h", 0, 0.2266, 0.5], ["F", "8l", 0.2197, -0.0043, 0.6409]], "relaxed_in": "r²SCAN+rVV10", "starting_structure": "a calculated one from the Alexandria database"}, "ground_state": {"method": "r²SCAN+rVV10", "program": "our DFT code", "energy_above_hull_meV_per_atom": 116, "magnetic_order": "none"}, "notes_on_the_results": {"notes": ["The remaining notes are on the crystal's structure and ground state.", "The crystal's relaxation moved far from the starting structure.", "The crystal's strongest bonds, judged by their lengths, formed layers before its relaxation, and now form a three-dimensional network."]}, "run_times": {"this_property": ["Our DFT code, r²SCAN+rVV10 single point with Bader charges (12 atoms, 240 k-points): 35 s on 4 vCPUs (AMD EPYC)."]}}